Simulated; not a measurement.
{"material": "amorphous Hf₅₀La₂₉Zr₂₁ oxynitride with 17% N", "family": "amorphous high-κ oxides", "design": {"base": "Hf", "second": "Zr", "second_percent": 21, "third": "La", "third_percent": 29, "fourth": null, "fourth_percent": 0, "nitrogen": 17}, "nominal_atomic_percent": {"Hf": 18.45, "La": 10.7, "N": 10.73, "O": 52.37, "Zr": 7.75}, "method": "One cell of this glass, which learned potentials quenched from the melt and DFT then relaxed. One cell's values scatter about the glass's. Springs kept the hot anions from pairing. So fast a quench leaves more disorder than a real glass has, and the composition may really crystallise or unmix. VASP then calculated the cells in r²SCAN+rVV10 at one k-point, without spin. A cell counts as relaxed if no force is over 0.15 eV/Å. A learned potential proposes how the ions follow a strain or a field, and directions in which it slides are pinned. That can leave one cell's modulus a fifth too high. The moduli are Voigt's averages, an upper bound. Neighbours are counted within 1.32 times the cation's usual distance to its three nearest anions, and their means are over the cations. The mean bond length averages each kind of bond's median. The formation energy is from the elements' crystals and molecules, whose runs had their own cutoff and k-meshes, with no correction. The electrons' responses are plain r²SCAN's. The spectrum is of independent electrons on a finer mesh, with the empty bands raised by HSE06's shift. Tauc's line is fitted where α is 30,000 to 200,000 per cm, and no gap is given where it ends well below the cells' lowest transitions. The index is at 633 nm, from ε∞ in a finite field, with that spectrum's dispersion.", "check_against_measurements": {"summary": "Against measurements on dense films and bulk glasses of oxides and oxynitrides, this method's mean error, and its root-mean-square error in a change, were: density 1% low and 5% (45 cases); Young's modulus 18% low and 21% (29 cases); index 1% high and 3% (34 cases); dielectric constant κ 3% low and 37% (76 cases); Tauc gap 13% low and 23% (31 cases, and 1 with no value). Over amorphous materials of all sorts, they were 1% high and 2% for 50 bond lengths, and 1% high and 13% for 53 coordination numbers. No formation energy or thermal conductivity was compared.", "properties": {"density": {"bar": "met", "least_change_taken_as_resolved": "12%"}, "Young's modulus": {"bar": "missed, with an error in a change of 21% (23% among films), against a bar of 11% and 64% for predicting no change", "least_change_taken_as_resolved": "26%"}, "refractive index": {"bar": "missed, with an error in a change of 4.1% among films, against a bar of 3.5% and 19% for predicting no change", "least_change_taken_as_resolved": "7%"}, "dielectric constant κ": {"bar": "missed, with an error in a change of 37% (45% among films), against a bar of 15% and 90% for predicting no change", "least_change_taken_as_resolved": "57%"}, "Tauc gap": {"bar": "missed, with an error in a change of 23%, against a bar of 9% and 39% for predicting no change", "least_change_taken_as_resolved": "26%"}, "mean bond length": {"bar": "missed, with an error in a change of 2.7% among films, against a bar of 2% and 22% for predicting no change", "least_change_taken_as_resolved": "4%"}, "mean coordination number": {"bar": "missed, with an error in a change of 13% (15% among films), against a bar of 10% and 69% for predicting no change", "least_change_taken_as_resolved": "17%"}}}, "atoms_in_the_cell": {"Hf": 19, "La": 11, "N": 11, "O": 54, "Zr": 8}, "density_g_per_cm3": 7.836, "youngs_modulus_gpa": 122.588, "mean_coordination": 6.368, "mean_bond_length_angstrom": 2.26, "formation_energy_ev_per_atom": -3.378, "static_dielectric_constant": 24.08, "refractive_index": 2.238, "tauc_gap_ev": 3.927, "bulk_modulus_gpa": 127.116, "shear_modulus_gpa": 45.767, "electronic_dielectric_constant": 4.794, "hse06_gap_between_levels_at_gamma_ev": 3.852, "failures": [], "structure_from_the_learned_potential": {"cubic_cell_side_angstrom": 11.25, "positions_angstrom": {"Hf": [[8.412, 1.702, 2.863], [5.548, 3.641, 2.896], [3.341, 1.121, 3.336], [1.401, 4.066, 9.546], [4.473, 6.989, 10.206], [7.097, 1.991, 8.646], [3.418, 4.309, 0.795], [10.494, 6.142, 8.187], [6.23, 10.257, 2.007], [10.717, 6.951, 4.519], [8.27, 7.855, 11.103], [3.44, 9.998, 0.103], [3.285, 1.58, 9.08], [4.787, 1.482, 6.175], [2.414, 5.949, 4.052], [9.391, 9.386, 2.471], [0.026, 4.211, 2.869], [7.023, 5.835, 8.723], [8.352, 5.47, 2.672]], "La": [[7.578, 7.606, 5.382], [0.343, 9.607, 9.534], [2.559, 7.038, 7.376], [0.8, 1.245, 0.783], [5.296, 4.648, 6.106], [5.508, 9.659, 7.857], [9.059, 3.647, 6.017], [1.557, 9.116, 2.775], [0.644, 6.613, 0.55], [0.024, 0.772, 4.47], [9.287, 3.913, 10.575]], "N": [[9.835, 5.011, 4.153], [1.635, 2.43, 8.216], [0.755, 6.365, 2.904], [3.894, 0.234, 7.701], [4.812, 2.517, 4.392], [8.016, 10.627, 3.453], [7.608, 3.513, 2.988], [7.88, 9.747, 0.721], [0.467, 10.966, 7.477], [5.659, 10.91, 5.696], [3.534, 7.69, 3.571]], "O": [[10.249, 2.347, 2.338], [4.946, 5.957, 8.492], [10.383, 0.292, 10.125], [7.378, 6.61, 1.214], [8.978, 1.747, 7.986], [6.658, 1.123, 1.959], [5.24, 2.01, 9.568], [7.322, 5.62, 6.8], [2.565, 11.024, 1.639], [2.335, 10.522, 4.456], [1.808, 8.732, 0.346], [3.933, 3.099, 7.251], [11.195, 2.431, 6.193], [4.333, 6.192, 0.752], [6.119, 8.604, 3.413], [1.437, 1.729, 3.018], [11.211, 2.707, 10.189], [10.023, 8.045, 0.887], [9.853, 4.995, 1.373], [9.864, 6.837, 6.411], [5.449, 7.96, 6.083], [7.73, 1.742, 10.743], [8.891, 7.437, 3.41], [3.238, 9.107, 6.515], [7.187, 3.985, 9.283], [0.652, 7.574, 8.604], [6.259, 5.664, 3.689], [2.344, 0.107, 10.187], [10.789, 9.001, 4.012], [3.748, 8.704, 9.563], [5.557, 3.86, 0.761], [1.427, 4.23, 1.246], [9.764, 4.302, 8.062], [6.449, 7.5, 9.899], [4.636, 10.769, 3.197], [7.045, 11.187, 8.868], [9.166, 9.142, 9.634], [1.15, 5.015, 7.687], [4.009, 2.348, 1.796], [3.177, 5.252, 5.875], [10.811, 10.765, 2.065], [5.121, 11.179, 0.263], [3.871, 4.957, 2.835], [1.301, 7.063, 5.43], [7.978, 9.549, 6.497], [1.372, 4.101, 4.415], [6.572, 2.393, 6.722], [11.152, 5.331, 10.078], [2.86, 2.961, 10.608], [4.875, 8.73, 1.041], [2.728, 5.593, 10.255], [8.907, 1.517, 4.827], [8.823, 6.406, 9.544], [2.612, 1.488, 5.497]], "Zr": [[2.301, 10.882, 6.573], [7.649, 11.113, 5.424], [8.467, 10.89, 10.299], [5.131, 7.032, 2.448], [1.949, 3.423, 6.364], [5.746, 1.879, 0.288], [11.005, 1.504, 8.226], [4.465, 9.237, 4.701]]}}, "structure_relaxed_by_dft": {"cubic_cell_side_angstrom": 11.221, "positions_angstrom": {"Hf": [[8.594, 1.604, 2.446], [5.829, 3.592, 3.071], [3.243, 0.989, 3.388], [1.488, 4.225, 9.382], [4.303, 7.05, 10.225], [6.897, 2.162, 8.508], [3.442, 4.009, 1.009], [10.255, 6.029, 8.039], [6.244, 10.134, 2.215], [10.721, 6.972, 4.409], [8.128, 7.962, 10.997], [3.386, 9.972, 0.08], [3.406, 1.675, 9.216], [4.949, 1.6, 6.126], [2.403, 5.814, 4.038], [9.323, 9.381, 2.353], [11.207, 4.287, 2.649], [6.919, 5.777, 8.818], [8.339, 5.549, 2.611]], "La": [[7.659, 7.827, 5.354], [0.218, 9.532, 9.493], [2.382, 7.053, 7.421], [0.797, 1.25, 0.845], [5.236, 5.24, 6.052], [5.573, 9.682, 7.931], [8.949, 3.545, 5.666], [1.801, 8.904, 2.76], [0.547, 6.641, 0.351], [11.15, 0.304, 4.558], [9.343, 3.705, 10.616]], "N": [[9.87, 5.062, 4.052], [1.891, 2.545, 8.081], [0.834, 6.352, 2.773], [4.08, 0.453, 7.752], [4.81, 2.374, 4.271], [7.9, 10.2, 3.577], [7.861, 3.479, 2.951], [7.772, 9.781, 0.755], [0.565, 11.029, 7.538], [5.528, 10.832, 5.624], [3.555, 7.508, 3.63]], "O": [[10.253, 2.656, 1.721], [4.881, 6.057, 8.451], [10.525, 0.266, 10.277], [7.219, 6.696, 1.239], [8.936, 1.721, 8.8], [6.554, 1.049, 2.41], [5.332, 1.996, 9.853], [7.321, 5.732, 6.899], [2.399, 10.858, 1.67], [2.339, 10.451, 4.599], [1.68, 8.755, 0.23], [5.312, 3.191, 7.373], [11.032, 2.349, 6.247], [4.277, 5.85, 0.601], [5.999, 8.417, 3.374], [1.263, 1.464, 3.206], [0.204, 2.703, 10.047], [9.961, 8.133, 0.743], [9.797, 5.223, 1.25], [9.8, 6.926, 6.246], [5.454, 7.81, 6.068], [7.929, 1.62, 0.278], [8.925, 7.465, 3.355], [3.303, 9.146, 6.666], [7.199, 3.941, 9.507], [0.376, 7.554, 8.448], [6.38, 5.588, 3.731], [2.443, 0.285, 10.256], [10.899, 9.072, 3.788], [3.731, 8.86, 9.517], [5.569, 3.578, 1.084], [1.428, 4.193, 1.069], [9.526, 4.188, 7.804], [6.353, 7.531, 9.881], [4.439, 10.521, 3.153], [6.9, 0.135, 9.039], [8.989, 9.274, 9.583], [0.904, 4.99, 7.508], [3.612, 2.062, 1.638], [3.002, 5.019, 5.931], [10.19, 0.009, 2.177], [5.118, 10.983, 0.487], [3.982, 4.887, 2.931], [1.313, 7.029, 5.329], [7.92, 9.745, 6.598], [1.316, 3.991, 4.182], [7.139, 1.766, 6.476], [11.025, 5.249, 9.905], [3.146, 3.446, 10.321], [4.528, 8.381, 0.913], [2.477, 6.099, 9.765], [9.051, 1.386, 4.462], [8.734, 6.458, 9.465], [2.735, 1.59, 5.567]], "Zr": [[2.441, 10.985, 6.69], [7.532, 11.19, 5.354], [8.497, 11.098, 10.257], [5.086, 6.854, 2.332], [1.632, 3.384, 6.18], [5.839, 1.642, 0.538], [11.031, 1.59, 8.29], [4.429, 9.142, 4.784]]}}, "run_times": ["melt and quench on the learned potential PET-MAD-S 1.6 (with VASP's single points, to correct its pressure), 6 runs (100 to 103 atoms): 5,540 to 7,752 s each on 4 vCPUs (AMD EPYC, Intel Xeon).", "r²SCAN+rVV10 relaxation in VASP, 6 runs (100 to 103 atoms): 738 to 4,973 s each on 16 vCPUs (AMD EPYC).", "r²SCAN response to a field in VASP, 4 runs (103 atoms): 1,870 to 3,508 s each on 16 vCPUs (AMD EPYC, Intel Xeon).", "r²SCAN+rVV10 force constants in VASP, 4 runs (103 atoms): 678 to 2,569 s each on 16 vCPUs (AMD EPYC, Intel Xeon).", "r²SCAN+rVV10 elastic constants in VASP, 6 runs (100 to 103 atoms): 1,024 to 3,090 s each on 16 vCPUs (AMD EPYC, Intel Xeon).", "HSE06 levels in VASP, 4 runs (103 atoms): 283 to 346 s each on 16 vCPUs (AMD EPYC, Intel Xeon).", "r²SCAN optical spectrum in VASP, 4 runs (103 atoms): 690 to 1,267 s each on 16 vCPUs (AMD EPYC, Intel Xeon)."]}